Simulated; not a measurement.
{"material": "I4/m Ti₄O₅(001) on I4₁md NbP(001)", "family": "joints between two conductors", "design": {"substrate": "NbP", "film": "Ti4O5", "fit": 1}, "method": "One abrupt interface between two stoichiometric slabs in vacuum, at 0 K, with the film strained to the substrate. Indices are on the axes of each space group's standard setting. Each crystal was relaxed beforehand in r²SCAN+rVV10 in VASP. The learned potential PET-MAD ranked its faces and endings, and with D3 chose the arrangement, and but for magnetic metals and some other magnets set the film's thinning and inner displacements and each slab's far face, which DFT holds as they are. On earlier builds of our DFT code (PAW, 480 eV, dipole correction), r²SCAN+rVV10 first relaxed up to 6 Å on each side of the interface, and the same atoms of each slab alone, for up to three pairs of endings. The reported pair is the one that then had the highest work of separation less the cost of its two cuts, which is the potential's. The (001) of NbP is cut with its metal outermost. Wherever its bare slab's outer plane isn't yet wholly of P, the method starts that slab again with its outer bilayer slid and turned over, so that each Nb lies over an atom of P in the next bilayer, and each P over one of Nb. The film is then joined to the substrate again. PET-MAD, with D3, tries 48 placings of the two relaxed slabs as rigid bodies, and r²SCAN+rVV10 relaxes the best. That cell ends 0.55 J/m² below the first, so it's reported, and its positions from the learned potential are that placing's. In the reported joined cell, NbP's outer plane is wholly of P. The other bare slab is the search's own, and may not be its lowest.", "check_against_measurements": {"summary": "The works were compared with published values for 30 pairs. The 6 pairs of solid elements, whose values rest on estimated surface energies, were 0.27 J/m² off (root mean square), but the 24 of a metal on a carbide, nitride or boride, mostly measured as liquid drops and then raised by 28% (the median by which the solid metals' calculated surface energies exceed their liquids' measured surface tensions), were 1.3 J/m² too high on average, and their differences hardly beat predicting none (1.15 against 1.26 J/m²). The work functions of 41 faces, nearly all of elements, were 0.31 eV off, and 0.11 eV too low on average. Works between other compounds, and the distance, are unchecked. About a fifth of the library was added after this comparison: most of its magnets, ordered alloys and semimetals, every crystal of over 24 atoms, and those with Pr, Nd or a noble gas.", "properties": {"work of separation": {"bar": "missed, with an error in a change of 1.18 J/m², against a bar of 0.45 and 1.44 for predicting no change", "least_change_taken_as_resolved": "1.45 J/m²"}, "contact potential": {"bar": "missed, with an error in a change of 0.41 eV, against a bar of 0.30 and 0.82 for predicting no change", "least_change_taken_as_resolved": "0.45 eV"}}}, "warnings": ["Nothing tests how far the two crystals would react in time, or whether this interface could be grown. Other faces, endings or oxygen contents can give very different values."], "caution": "Some of these results are doubtful; see the notes after them.", "substrate": {"formula": "NbP", "space_group": "I4_1md", "lattice_lengths_A": [3.334, 3.334, 11.399], "face": "(001)", "cells_in_the_ending": 1, "outer_planes_before_relaxing": "Nb, P at 0.9 Å, Nb at 2.8 Å", "on_the_relaxed_bare_face": "each element's outermost atom lies at a depth of 0.0 Å for P and 0.9 Å for Nb", "bare_work_function_eV": 4.58}, "film": {"formula": "Ti4O5", "space_group": "I4/m", "lattice_lengths_A": [6.59, 6.59, 4.143], "face": "(001)", "cells_in_the_ending": 1, "outer_planes_before_relaxing": "Ti₄O₅, Ti₄O₅ at 2.1 Å", "on_the_relaxed_bare_face": "each element's outermost atom lies at a depth of 0.0 Å for O and 0.3 Å for Ti", "note": "The lattice lengths are the unstrained crystal's, and the bare levels the strained film's.", "bare_work_function_eV": 2.08}, "fit": "1 cell of Ti₄O₅(001) on 4 of NbP(001), with [100] along [010], in 44.5 Å² and 94 atoms; the film is strained by +1.2% and +1.2% in the plane and −0.3% along its normal", "values": {"work_of_separation_J_per_m2": 1.83, "shortest_distance_across_A": 2.4, "contact_potential_eV": -2.5}, "standard_errors": {}, "definitions": {"work_of_separation_J_per_m2": "The energy to part the interface into two relaxed slabs, with the film still strained.", "shortest_distance_across_A": "The shortest distance between an atom of the substrate and one of the film.", "contact_potential_eV": "The film's work function less the substrate's, on the bare faces that join."}, "search": ["the learned potential PET-MAD, with D3's dispersion, relaxed 32 placings, and has a work of separation of 2.73 J/m² for the first joined cell, against its own bare slabs", "NbP ends, before relaxing and in one cell of its face, in Nb, P at 0.9 Å, Nb at 2.8 Å", "Ti₄O₅ ends, before relaxing and in one cell of its face, in Ti₄O₅, Ti₄O₅ at 2.1 Å"], "other_endings": [], "bonding": "shortest distance across 2.40 Å (Ti–P, the film's atom first); contacts within 1.17 times their covalent radii and 0.7 Å of both atoms' shortest: Ti–P 11.2 per nm² at 2.40–2.61 Å, Ti–Nb 2.2 per nm² at 3.21 Å", "structure": {"cell_A": [[6.669, 0.0, 0.0], [0.0, 6.669, 0.0], [0.0, 0.0, 38.4]], "symbols": "P Nb P Nb P Nb P Nb P Nb P Nb P Nb P Nb P Nb P Nb P Nb P Nb P Nb P Nb P Nb P Nb P Nb P Nb P Nb P Nb Ti Ti Ti Ti O O O O O Ti Ti Ti Ti O O O O O Ti Ti Ti Ti O O O O O Ti Ti Ti Ti O O O O O Ti Ti Ti Ti O O O O O Ti Ti Ti Ti O O O O O", "substrate_atoms": 40, "positions_from_the_learned_potential_A": [[1.67, 1.66, 6.57], [3.34, 3.33, 7.45], [0.0, 1.66, 9.39], [1.67, 3.33, 10.35], [0.0, 0.0, 12.24], [1.67, 1.67, 13.19], [1.67, 0.0, 15.08], [3.33, 1.67, 15.98], [3.33, 1.67, 18.68], [1.67, 3.33, 17.81], [1.67, 4.99, 6.57], [3.34, 6.66, 7.45], [0.0, 4.99, 9.39], [1.67, 6.66, 10.35], [0.0, 3.33, 12.24], [1.67, 5.0, 13.19], [1.67, 3.33, 15.08], [3.33, 5.0, 15.98], [0.0, 5.0, 18.68], [5.0, 6.67, 17.81], [5.0, 1.66, 6.57], [0.0, 3.33, 7.45], [3.34, 1.66, 9.39], [5.0, 3.33, 10.35], [3.33, 0.0, 12.24], [5.0, 1.67, 13.19], [5.0, 6.67, 15.08], [0.0, 1.67, 15.98], [3.33, 5.0, 18.68], [1.67, 6.67, 17.81], [5.0, 4.99, 6.57], [0.0, 6.66, 7.45], [3.34, 4.99, 9.39], [5.0, 6.66, 10.35], [3.33, 3.33, 12.24], [5.0, 5.0, 13.19], [5.0, 3.33, 15.08], [0.0, 5.0, 15.98], [0.0, 1.67, 18.68], [5.0, 3.33, 17.81], [0.17, 2.77, 31.57], [2.75, 4.41, 31.55], [5.45, 5.48, 31.56], [4.0, 1.65, 31.56], [4.76, 3.56, 31.8], [2.13, 2.34, 31.8], [0.69, 4.78, 31.81], [5.95, 0.92, 31.73], [3.57, 6.31, 31.83], [3.33, 6.09, 29.75], [6.23, 1.01, 29.63], [2.01, 2.14, 29.7], [0.87, 4.98, 29.74], [1.45, 0.21, 29.65], [5.47, 5.64, 29.64], [4.08, 1.47, 29.65], [2.77, 4.1, 29.55], [0.06, 3.03, 29.64], [0.02, 2.72, 27.66], [2.89, 4.28, 27.5], [5.4, 5.39, 27.55], [4.2, 1.61, 27.62], [4.8, 3.5, 27.57], [2.15, 2.27, 27.57], [0.77, 4.73, 27.62], [6.11, 0.72, 27.54], [3.5, 6.27, 27.67], [3.39, 6.0, 25.66], [6.28, 0.87, 25.52], [2.11, 2.02, 25.54], [0.82, 4.94, 25.6], [1.51, 0.12, 25.53], [5.48, 5.58, 25.5], [4.14, 1.34, 25.56], [2.72, 4.05, 25.45], [0.2, 2.88, 25.58], [0.02, 2.67, 23.45], [2.91, 4.2, 23.33], [5.45, 5.3, 23.37], [4.22, 1.56, 23.44], [4.8, 3.45, 23.51], [2.16, 2.2, 23.51], [0.81, 4.66, 23.54], [6.14, 0.65, 23.52], [3.56, 6.19, 23.54], [3.38, 5.92, 21.55], [6.18, 0.94, 21.57], [2.2, 2.06, 21.58], [0.76, 4.84, 21.57], [1.47, 0.12, 21.26], [5.49, 5.62, 21.36], [4.11, 1.28, 21.41], [2.69, 4.01, 21.27], [0.25, 2.83, 21.35]], "relaxed_positions_A": [[1.67, 1.66, 6.57], [3.34, 3.33, 7.45], [0.0, 1.66, 9.39], [1.67, 3.33, 10.35], [0.0, 0.0, 12.24], [1.67, 1.67, 13.19], [1.66, -0.0, 15.08], [3.32, 1.67, 15.97], [3.32, 1.69, 18.69], [1.63, 3.33, 17.83], [1.67, 4.99, 6.57], [3.34, 6.66, 7.45], [0.0, 4.99, 9.39], [1.67, 6.66, 10.35], [0.0, 3.33, 12.24], [1.67, 5.0, 13.19], [1.66, 3.34, 15.08], [3.34, 5.0, 15.96], [-0.04, 5.0, 18.71], [4.99, 6.68, 17.86], [5.0, 1.66, 6.57], [0.0, 3.33, 7.45], [3.34, 1.66, 9.39], [5.0, 3.33, 10.35], [3.33, 0.0, 12.24], [5.0, 1.67, 13.19], [4.99, 6.67, 15.09], [0.0, 1.66, 15.98], [3.34, 4.96, 18.67], [1.71, 6.66, 17.78], [5.0, 4.99, 6.57], [0.0, 6.66, 7.45], [3.34, 4.99, 9.39], [5.0, 6.66, 10.35], [3.33, 3.33, 12.24], [5.0, 5.0, 13.19], [5.01, 3.33, 15.08], [-0.0, 5.0, 15.97], [0.04, 1.62, 18.72], [5.0, 3.31, 17.79], [-0.17, 2.46, 31.3], [2.42, 4.1, 31.28], [5.11, 5.17, 31.3], [3.67, 1.34, 31.3], [4.42, 3.25, 31.53], [1.79, 2.03, 31.53], [0.35, 4.47, 31.55], [5.61, 0.61, 31.46], [3.24, 6.0, 31.56], [2.99, 5.78, 29.49], [5.89, 0.7, 29.36], [1.67, 1.83, 29.43], [0.54, 4.68, 29.47], [1.11, -0.09, 29.39], [5.13, 5.34, 29.37], [3.74, 1.16, 29.39], [2.44, 3.79, 29.28], [-0.27, 2.72, 29.37], [-0.32, 2.41, 27.39], [2.55, 3.97, 27.23], [5.06, 5.08, 27.28], [3.87, 1.3, 27.35], [4.46, 3.2, 27.3], [1.82, 1.96, 27.3], [0.43, 4.42, 27.36], [5.77, 0.41, 27.28], [3.16, 5.97, 27.41], [3.05, 5.72, 25.33], [5.96, 0.58, 25.21], [1.76, 1.69, 25.23], [0.44, 4.62, 25.28], [1.16, -0.2, 25.25], [5.11, 5.26, 25.28], [3.82, 1.05, 25.3], [2.39, 3.74, 25.22], [-0.15, 2.59, 25.38], [-0.16, 2.35, 23.34], [2.64, 3.85, 23.22], [5.16, 5.04, 23.26], [3.75, 1.3, 23.25], [4.55, 3.12, 23.28], [1.82, 1.9, 23.16], [0.49, 4.36, 23.23], [5.7, 0.46, 23.16], [3.25, 5.83, 23.21], [3.14, 5.82, 20.9], [5.94, 0.5, 20.89], [1.78, 1.71, 20.66], [0.42, 4.4, 21.01], [1.14, -0.25, 21.17], [5.19, 5.27, 21.33], [3.75, 1.0, 21.34], [2.36, 3.89, 21.32], [-0.07, 2.46, 21.33]], "largest_force_eV_per_A": 0.055}, "notes_on_the_results": {"warnings": ["The joined cell has rearranged, moving an atom of Nb in NbP by 2.0 Å, and another search could end elsewhere.", "Alone, the slab of NbP has rearranged, moving an atom of Nb by 2.0 Å, much as in the joined cell. Its bare levels are that slab's, and the work is measured against it.", "The new slab is one more start, and not a search of the face's reconstructions, and the second joined cell is one more placing. A lower joined cell would have a higher work, and could have another line-up and dipole. The comparison with measurements had each search's own bare slabs and joined cell, so it doesn't test a work that is found this way."]}, "run_times": ["structure search with the learned potential PET-MAD and D3 (94 atoms): 195 s on 16 vCPUs (AMD EPYC).", "r²SCAN+rVV10 relaxation of a slab in our DFT code, 3 runs (40 to 94 atoms): 136 to 484 s each on 16 vCPUs (AMD EPYC, Intel Xeon).", "r²SCAN+rVV10 single point of a slab in our DFT code, 3 runs (40 to 94 atoms): 29 to 180 s each on 16 vCPUs (AMD EPYC, Intel Xeon).", "r²SCAN+rVV10 single point of a slab in our DFT code, 2 runs (94 atoms): 118 to 355 s each on 16 vCPUs (AMD EPYC, Intel Xeon).", "r²SCAN+rVV10 single point of a slab in our DFT code, 3 runs (40 to 54 atoms): 49 to 115 s each on 8 vCPUs (AMD EPYC).", "r²SCAN+rVV10 relaxation of a slab in our DFT code, 2 runs (40 to 94 atoms): 82 to 882 s each on 16 vCPUs (AMD EPYC).", "search of a film's placings with the learned potential PET-MAD and D3 (94 atoms): 54 s on 16 vCPUs (AMD EPYC)."]}